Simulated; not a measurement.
{"material": "ZrO2 with Mg on 3.12% of the cation sites and compensating vacancies on 1.56% of the O sites, as a (111) film at -3% biaxial strain", "series": ["Fluorite oxides with 1 Mg on cation sites and 1 anion vacancy, in a cell of 32 formula units, as a (111) film at -3% strain: the host changes", "ZrO2 with 1 X on cation sites and 1 anion vacancy, in a cell of 32 formula units, as a (111) film at -3% strain: the element X changes", "ZrO2 with 1 Mg on cation sites and 1 anion vacancy, in a cell of 32 formula units, as a (111) film: the strain changes"], "method": "Plane-wave PAW DFT in our DFT code, with static nuclei, in a neutral periodic cell of 32 formula units, Zr31MgO63. Structures were searched with the learned potential PET-MAD, which also proposed the steps, and relaxed on r²SCAN+rVV10's forces at the k-point (¼, ¼, ¼). Values in r²SCAN, PBEsol and LDA are each relaxed again in that functional, on its own lattice, and HSE06's are single points on the r²SCAN+rVV10 structures. Energies, gaps and charges are taken on four k-points that include Γ, after a search for lower electronic states, which also tries spin in the main method, and in the others if the gap is narrow. A gap is between the last filled and the first empty level there, a defect's included. The smooth cutoff is centred at 570 eV, or 510 eV in HSE06. The film is a bulk cell with no surfaces, whose plane is held at this strain from the same composition's stress-free polar phase (positive is tensile). It can stretch and shear out of that plane. The polar phase's long axis is a, its polar and spacer layers alternate along b, and its polar axis is c. Space groups are those of the pure oxides. Each phase was tested for a plateau by relaxing its atoms further, towards 0.001 eV/Å, and then its cell if they moved, and any fall of over 0.5 meV per formula unit was kept. The cations are in one fixed quasi-random arrangement. Coordinations are Hoppe's effective ones, with their weighted bond lengths. PET-MAD tried each compensating vacancy or guest anion on each site in turn, separately in each stress-free phase. The search for the tetragonal phase leans against forms in which Hf and Zr lose their eighth bond, and of two searches for a sevenfold phase, one that keeps it whole is preferred to one that half collapses. Each rival phase is clamped to the same plane, in the lowest of the orientations that fit it best. The polar phase has the film's named orientation, and is listed again in its own lowest one, which is the fair match for its rivals. Lattices are in the first one's axes. The orientations that are tried follow the pure phase's shape and symmetry, so with dopants or vacancies an untried one can lie lower. The other methods keep the main one's orientations, which needn't be their lowest, as the functionals differ in how far they favour a denser one. A phase that wasn't found may last in an orientation that fits less well. Two cells' levels are lined up by the mean electrostatic potential at their O atoms. There is no vibrational, surface or interface energy.", "known_errors": ["The checks against measurements give mean differences, for r²SCAN+rVV10 unless another method is named. Our marks were set beforehand. A value's is in brackets, and changes between compositions or stresses have to be within 50% of their size, with 80% going the right way.", "The polar phase's lattice constants, against measured ones of HfO2 with Ce, Y or Zr and of ZrO2: 0.6% off on 16 values (mark 1%). This met our marks.", "The HSE06 gap, against a film of Hf0.5Zr0.5O2: 6% too high on 1 value (mark 10%). This met our marks.", "The tetragonal phase's energy over the monoclinic's at 0 K, against the heats of that change in hot HfO2 and ZrO2: 28% too high on 2 values (mark 30%); the change is 98% off. This missed our marks.", "Whether the dopants with which one lab found a high remanent polarisation (Y, La, Sr, Ba, Nd, Sm and Er) favour polar over monoclinic HfO2, at 6.25%, more than those with a low one (Al, Ga, In, Mg, Co and Ni): 42 of 42 pairs go the right way. This met our marks. The order within either group wasn't tested.", "Which way HfO2's phases move with more Y, Sr, Ba, Mg or Ce, against experiment: 5 of 6 go the right way. This met our marks. The wrong one is Mg's.", "Other dopants weren't checked, nor the effects of vacancies or strain.", "VASP's r²SCAN+rVV10 differs by 6% on 23 energies (of 36 meV per formula unit on average).", "In undoped crystals, on 33 energies (of 47 meV per formula unit on average), the differences from the RPA are 6% for r²SCAN+rVV10, 33% for r²SCAN, 13% for PBEsol, 35% for LDA and 50% for HSE06.", "A doped cell's stress-free phases are searched twice, the second time harder. So a lower form may remain.", "Another quasi-random arrangement of the dopants changed 84 energies between phases by 24% on average, and 28 meV per formula unit at most."], "energy_over_the_polar_phase_meV_per_formula_unit": {"antipolar orthorhombic (Pbca)": {"r²SCAN+rVV10": -21.5, "r²SCAN": -17.8, "PBEsol": -17.9, "LDA": -20.0, "HSE06": -15.1, "methods_agree_on_the_sign": "yes"}, "best-oriented polar": {"r²SCAN+rVV10": 0.0, "r²SCAN": 0.0, "PBEsol": -0.1, "LDA": -0.1, "HSE06": 0.0, "methods_agree_on_the_sign": "too close to tell"}}, "lowest_of_these": {"r²SCAN+rVV10": "antipolar", "r²SCAN": "antipolar", "PBEsol": "antipolar", "LDA": "antipolar", "HSE06": "antipolar", "note": "In r²SCAN+rVV10 a cell that isn't counted as its phase lies lower still: the monoclinic start's end and the tetragonal start's end."}, "changes": {"from": "ZrO2 with Mg on 3.12% of the cation sites and compensating vacancies on 1.56% of the O sites, as a (111) film at 0% biaxial strain", "the antipolar orthorhombic (Pbca) phase's energy over that of the polar phase in the film's named orientation, in meV per formula unit": {"r²SCAN+rVV10": -12.2, "r²SCAN": -12.3, "PBEsol": -10.8, "LDA": -11.0, "HSE06": -12.3, "methods_agree_on_the_sign": "yes"}, "the best-oriented polar phase's energy over that of the polar phase in the film's named orientation, in meV per formula unit": {"r²SCAN+rVV10": 0.0, "r²SCAN": 0.0, "PBEsol": -0.1, "LDA": -0.1, "HSE06": 0.0, "methods_agree_on_the_sign": "too close to tell"}, "the polar phase's gap, in eV": {"r²SCAN+rVV10": 0.04, "r²SCAN": 0.04, "PBEsol": 0.03, "LDA": 0.04, "HSE06": 0.05, "methods_agree_on_the_sign": "too close to tell"}, "the polar phase's last filled and first empty levels, in eV": {"HSE06": [0.02, 0.07]}}, "phases": {"polar orthorhombic (Pca2₁)": {"search": "PET-MAD relaxed 17 starts, of which 17 kept this phase, and r²SCAN+rVV10 refined 1.", "r²SCAN+rVV10": {"a_b_c_A": [5.194, 5.017, 5.046], "angles_deg": [87.6, 87.8, 87.8], "volume_per_cation_site_A3": 32.8, "by_element": {"Mg": {"coordination": 5.5, "bond_A": 2.072, "bader_charge_e": 1.76}, "Zr": {"coordination": 6.7, "bond_A": 2.122, "bader_charge_e": 2.68}, "O": {"coordination": 3.4, "bond_A": 2.121, "bader_charge_e": -1.35}}, "mean_anion_shifts_from_fluorite_A": {"tetragonal_along_a": 0.338, "polar_along_c": 0.29, "antipolar_along_c": 0.284}, "mean_stress_in_the_plane_GPa": -12.0, "rms_shift_from_the_pure_phase_A": 0.1}, "r²SCAN": {"a_b_c_A": [5.209, 5.029, 5.062], "angles_deg": [87.5, 87.8, 87.8]}, "PBEsol": {"a_b_c_A": [5.182, 5.009, 5.036], "angles_deg": [87.5, 87.8, 87.7]}, "LDA": {"a_b_c_A": [5.139, 4.974, 4.995], "angles_deg": [87.6, 87.8, 87.7]}, "gap_eV": {"r²SCAN+rVV10": 4.04, "r²SCAN": 4.1, "PBEsol": 3.62, "LDA": 3.6, "HSE06": 5.19}, "lowest_sites_found": [{"what": "anion vacancy", "bonded_sites": ["Mg", "Zr", "Zr"], "nearest_dopant_A": 2.1}]}, "monoclinic (P2₁/c)": {"search": "PET-MAD relaxed 2 starts, of which 0 kept this phase, and r²SCAN+rVV10 refined 1.", "not_found": "In r²SCAN+rVV10 it relaxed to a structure nearer to the tetragonal phase. It ended 0.35 Å rms from the pure tetragonal phase, with 2 atoms over 0.7 Å from its sites, and 42% of the way to the monoclinic phase. That end lies at -59.6 meV per formula unit from the polar phase."}, "antipolar orthorhombic (Pbca)": {"search": "PET-MAD relaxed 21 starts, of which 21 kept this phase, and r²SCAN+rVV10 refined 2.", "r²SCAN+rVV10": {"a_b_c_A": [5.195, 4.989, 5.046], "angles_deg": [87.9, 87.8, 88.1], "volume_per_cation_site_A3": 32.64, "by_element": {"Mg": {"coordination": 5.7, "bond_A": 2.093, "bader_charge_e": 1.76}, "Zr": {"coordination": 6.7, "bond_A": 2.125, "bader_charge_e": 2.68}, "O": {"coordination": 3.4, "bond_A": 2.123, "bader_charge_e": -1.35}}, "mean_stress_in_the_plane_GPa": -11.2}, "r²SCAN": {"a_b_c_A": [5.208, 5.002, 5.061], "angles_deg": [87.8, 87.8, 88.1]}, "PBEsol": {"a_b_c_A": [5.184, 4.98, 5.036], "angles_deg": [87.8, 87.8, 88.0]}, "LDA": {"a_b_c_A": [5.143, 4.945, 4.996], "angles_deg": [87.9, 87.8, 88.0]}, "gap_eV": {"r²SCAN+rVV10": 4.16, "r²SCAN": 4.21, "PBEsol": 3.71, "LDA": 3.69, "HSE06": 5.29}, "last_filled_and_first_empty_levels'_shifts_from_the_polar_phase_eV": {"HSE06": [-0.08, 0.03]}, "lowest_sites_found": [{"what": "anion vacancy", "bonded_sites": ["Mg", "Zr", "Zr"], "nearest_dopant_A": 2.0}]}, "tetragonal (P4₂/nmc)": {"search": "PET-MAD relaxed 19 starts, of which 19 kept this phase, and r²SCAN+rVV10 refined 3.", "not_found": "In r²SCAN+rVV10 it distorted past our own limits for counting it as that phase. It ended 0.32 Å rms from the pure tetragonal phase, with 0 atoms over 0.7 Å from its sites, and 37% of the way to the monoclinic phase. That end lies at -53.3 meV per formula unit from the polar phase."}, "best-oriented polar": {"search": "PET-MAD relaxed 21 starts, of which 21 kept this phase, and r²SCAN+rVV10 refined 2.", "r²SCAN+rVV10": {"a_b_c_A": [5.195, 5.038, 5.027], "angles_deg": [87.5, 88.0, 87.5], "volume_per_cation_site_A3": 32.81, "by_element": {"Mg": {"coordination": 5.5, "bond_A": 2.071, "bader_charge_e": 1.76}, "Zr": {"coordination": 6.7, "bond_A": 2.122, "bader_charge_e": 2.68}, "O": {"coordination": 3.4, "bond_A": 2.121, "bader_charge_e": -1.35}}, "mean_stress_in_the_plane_GPa": -11.8}, "r²SCAN": {"a_b_c_A": [5.211, 5.053, 5.039], "angles_deg": [87.5, 88.0, 87.5]}, "PBEsol": {"a_b_c_A": [5.182, 5.029, 5.018], "angles_deg": [87.5, 88.0, 87.5]}, "LDA": {"a_b_c_A": [5.139, 4.989, 4.982], "angles_deg": [87.5, 87.9, 87.6]}, "gap_eV": {"r²SCAN+rVV10": 4.03, "r²SCAN": 4.09, "PBEsol": 3.61, "LDA": 3.59, "HSE06": 5.18}, "last_filled_and_first_empty_levels'_shifts_from_the_polar_phase_eV": {"HSE06": [0.0, -0.01]}}, "non-polar orthorhombic (Pbcn)": {"not_found": "It wasn't found without stress, so it wasn't tried as a film."}}, "r²SCAN+rVV10_structure_of_the_polar_phase": {"cell_A": [[10.384, 0.218, 0.207], [0.177, 10.031, 0.207], [0.177, 0.218, 10.089]], "fractional_positions": {"Mg": "0.0297 0.0325 0.0173", "Zr": "0.0157 0.0055 0.4985; 0.9854 0.2417 0.2466; 0.9861 0.2388 0.7493; 0.0118 0.5110 0.0014; 0.0157 0.5032 0.4964; 0.9861 0.7479 0.2493; 0.9863 0.7338 0.7305; 0.2346 0.0128 0.2514; 0.2289 0.0097 0.7580; 0.2665 0.2412 0.9969; 0.2659 0.2377 0.5007; 0.2342 0.5126 0.2479; 0.2354 0.5091 0.7527; 0.2619 0.7484 0.9976; 0.2679 0.7406 0.4996; 0.5172 0.0078 0.9993; 0.5166 0.0068 0.5000; 0.4844 0.2409 0.2481; 0.4835 0.2386 0.7456; 0.5082 0.5022 0.0032; 0.5136 0.5044 0.5022; 0.4812 0.7420 0.2496; 0.4822 0.7423 0.7482; 0.7412 0.0133 0.2452; 0.7399 0.0127 0.7491; 0.7714 0.2364 0.9966; 0.7672 0.2385 0.4986; 0.7364 0.5069 0.2543; 0.7340 0.5072 0.7553; 0.7483 0.7352 0.0100; 0.7626 0.7384 0.5005", "O": "0.1357 0.1533 0.1284; 0.1185 0.1496 0.3781; 0.1303 0.1406 0.6253; 0.1261 0.1611 0.8750; 0.0644 0.4185 0.1859; 0.1865 0.4107 0.4299; 0.0674 0.4118 0.6830; 0.1853 0.4196 0.9374; 0.1277 0.6516 0.1222; 0.1192 0.6478 0.3745; 0.1321 0.6407 0.6197; 0.1092 0.6533 0.8727; 0.0667 0.9200 0.2015; 0.1889 0.9143 0.4375; 0.0622 0.9099 0.6859; 0.1625 0.9106 0.9333; 0.3854 0.1065 0.1255; 0.3691 0.1049 0.3757; 0.3818 0.1038 0.6273; 0.3697 0.1023 0.8757; 0.3180 0.3433 0.1784; 0.4376 0.3362 0.4361; 0.3148 0.3396 0.6814; 0.4359 0.3384 0.9285; 0.3799 0.6097 0.1268; 0.3674 0.6038 0.3762; 0.3827 0.6060 0.6279; 0.3620 0.6079 0.8769; 0.3158 0.8428 0.1791; 0.4371 0.8394 0.4325; 0.3117 0.8382 0.6845; 0.4335 0.8435 0.9310; 0.6325 0.1448 0.1221; 0.6207 0.1465 0.3734; 0.6310 0.1442 0.6221; 0.6201 0.1466 0.8738; 0.5657 0.4123 0.1889; 0.6858 0.4121 0.4360; 0.5671 0.4122 0.6880; 0.6851 0.4142 0.9382; 0.6252 0.6394 0.1295; 0.6164 0.6467 0.3781; 0.6312 0.6433 0.6284; 0.6101 0.6447 0.8803; 0.5747 0.9058 0.1773; 0.6871 0.9100 0.4255; 0.5689 0.9111 0.6824; 0.6948 0.9107 0.9290; 0.8854 0.1114 0.1253; 0.8695 0.1035 0.3742; 0.8837 0.1064 0.6239; 0.8729 0.1009 0.8742; 0.8154 0.3403 0.1800; 0.9348 0.3391 0.4311; 0.8131 0.3371 0.6832; 0.9326 0.3492 0.9265; 0.8775 0.6082 0.1268; 0.8667 0.6071 0.3749; 0.8811 0.5995 0.6257; 0.8655 0.6316 0.8771; 0.8250 0.8463 0.1618; 0.9368 0.8346 0.4392; 0.8162 0.8386 0.6823"}}, "run_times": ["one phase's search with PET-MAD, and its r²SCAN+rVV10 relaxations in our DFT code, 5 runs (95 atoms): 528 to 656 s each on 4 vCPUs (AMD EPYC).", "one phase's search with PET-MAD, and its r²SCAN+rVV10 relaxations in our DFT code, 5 runs (95 atoms): 597 to 1,174 s each on 8 vCPUs (AMD EPYC).", "tighter r²SCAN+rVV10 relaxations of the phases in our DFT code, 5 runs (95 atoms): 39 to 202 s each on 8 vCPUs (AMD EPYC, Intel Xeon).", "one phase's r²SCAN+rVV10 relaxations in our DFT code as a clamped film, with starts and steps from PET-MAD, 5 runs (95 atoms): 221 to 767 s each on 8 vCPUs (AMD EPYC, Intel Xeon).", "r²SCAN+rVV10 single points in our DFT code, with a search for lower electronic states and Bader charges (95 atoms): 3,650 s on 8 vCPUs (Intel Xeon).", "the phases, bands and saddle relaxed again in r²SCAN, in our DFT code, with steps from PET-MAD (95 atoms): 1,186 s on 8 vCPUs (Intel Xeon).", "tighter r²SCAN relaxations of the phases in our DFT code (95 atoms): 217 s on 8 vCPUs (Intel Xeon).", "r²SCAN single points in our DFT code, with a search for lower electronic states (95 atoms): 269 s on 8 vCPUs (AMD EPYC).", "the phases, bands and saddle relaxed again in PBEsol, in our DFT code, with steps from PET-MAD (95 atoms): 715 s on 8 vCPUs (Intel Xeon).", "tighter PBEsol relaxations of the phases in our DFT code (95 atoms): 264 s on 8 vCPUs (Intel Xeon).", "PBEsol single points in our DFT code, with a search for lower electronic states (95 atoms): 76 s on 8 vCPUs (AMD EPYC).", "the phases, bands and saddle relaxed again in LDA, in our DFT code, with steps from PET-MAD (95 atoms): 666 s on 8 vCPUs (Intel Xeon).", "tighter LDA relaxations of the phases in our DFT code (95 atoms): 275 s on 8 vCPUs (Intel Xeon).", "LDA single points in our DFT code, with a search for lower electronic states (95 atoms): 65 s on 8 vCPUs (Intel Xeon).", "HSE06 single points in our DFT code, with a search for lower electronic states (95 atoms): 1,197 s on 16 vCPUs (AMD EPYC).", "HSE06 single points in our DFT code, with a search for lower electronic states (95 atoms): 12 s on one H100."]}